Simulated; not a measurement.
{"formula": "NiIrCu2", "space_group": "C2/m", "property": "Bader charges", "method": {"name": "r²SCAN, with Bader's analysis of the density", "program": "our DFT code", "known_error": "In our tests on over 100 crystals, our DFT code's and VASP's mean charges of an element differed by 0.01 e in the median, and by about 0.3 e at most, in perchlorates, where our DFT code's match a calculation with all the electrons."}, "notes": ["A Bader charge is not an oxidation state: in a salt it's usually smaller, and in an alloy it also counts how the atoms share the space.", "Our own script averages the atoms' charges, and gives any maximum of the density on a bond between two like atoms of a non-metal or metalloid to those atoms.", "Electrons between the atoms, as in an electride, count as an atom's unless the density has a maximum there.", "The values leave out spin–orbit coupling."], "structure": {"cell": {"a": 8.603, "b": 2.564, "c": 4.439, "beta": 100.91}, "sites": [["Ni", "2a", 0, 0, 0], ["Ir", "2d", 0, 0.5, 0.5], ["Cu", "4i", 0.2523, 0, 0.7569]], "relaxed_in": "r²SCAN", "starting_structure": "a calculated one from the Alexandria database"}, "values": {"mean_charges_e": {"Ni": 0.11, "Ir": -0.48, "Cu": 0.19}, "mean_basin_volumes_Å3": {"Ni": 10.6, "Ir": 16.3, "Cu": 10.6}}, "ground_state": {"method": "r²SCAN", "program": "our DFT code", "energy_above_hull_meV_per_atom": 70, "magnetic_order": "none"}, "run_times": {"this_property": ["Our DFT code, r²SCAN single point with Bader charges (4 atoms, 5,184 k-points): 23 s on 16 vCPUs (AMD EPYC)."]}}